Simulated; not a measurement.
{"formula": "Fe4NiPt4", "space_group": "I4/mmm", "property": "magnetocrystalline anisotropy and orbital moments", "method": {"name": "r²SCAN with spin–orbit coupling, in the projected form, by second variation, summed by tetrahedra, without the spins' canting", "program": "dft", "known_error": "On 20 ferromagnetic metals in our tests, given their measured structures and orders, it had the measured easy direction for 16 and the anisotropy constant within a factor of two for 10, but another order can reverse its sign. r²SCAN has no unique form for spins that can tilt. On 60 random magnets with small cells, in the DFT code but with smearing, older PAW data and coarser k-meshes, the spin–orbit part in its multicollinear form, which we trust less, differed from the projected form's by a median of 21%, and had the other sign for 6."}, "notes": ["With so heavy an element, second variation can be a third off a self-consistent result.", "The anisotropy is for 0 K, and includes the dipolar energy. We haven't tested the orbital moments against measurements.", "The remaining notes are on the crystal's structure and ground state.", "r²SCAN puts the magnetic metals Cr, Fe and Co too low in energy beside many of their compounds, so one that has been made can seem unstable, most of all where that element is among its competing phases.", "r²SCAN can give a metal moments that are too large, or that the real one lacks, and can choose the wrong order."], "structure": {"cell": {"a": 8.205, "c": 3.642}, "sites": [["Fe", "8i", 0.3325, 0, 0], ["Ni", "2a", 0, 0, 0], ["Pt", "8h", 0.3359, 0.3359, 0]], "relaxed_in": "r²SCAN", "starting_structure": "a calculated one from the Alexandria database"}, "values": {"anisotropy_constant_MJ_per_m3": -7.14, "anisotropy_energy_meV_per_magnetic_atom": -1.1, "easy_plane_at_right_angles_to": "c", "direction_is_clear_of_the_k_point_error": true, "field_that_turns_it_out_of_the_plane_T": 13, "spin_magnetisation_T": 1.41, "orbital_moments_μB": {"spins along c": {"Fe": 0.067, "Ni": 0.051, "Pt": 0.085}, "spins along a": {"Fe": 0.069, "Ni": 0.017, "Pt": 0.096}}}, "ground_state": {"method": "r²SCAN", "program": "dft", "energy_above_hull_meV_per_atom": 88, "magnetic_order": "ferromagnetic"}, "notes_on_the_results": {"notes": ["Spin–orbit coupling is added to the collinear state by second variation. In r²SCAN the spin moments within atomic spheres are Fe 3.24, Ni 0.88, Pt 0.41 μB. The magnetic atoms are taken to be those of Fe and Ni.", "The spins lie in the plane at right angles to c. Along c they cost 1.09 meV per magnetic atom more, so K = −7.14 MJ/m³, to within about 0.42 from the k-points and how they are summed.", "In meV per magnetic atom, the energy along a less that along c is made of −0.98 from spin–orbit coupling in second variation with smearing, −0.13 from removing the smearing and +0.02 from the dipolar fields between the atoms (without a sample's shape). Half the change in each element's spin–orbit energy is Fe −0.04, Ni +0.22, Pt −1.17. That splits what two elements cause together equally between them, and would add up to the first part if second order were exact.", "Orbital moments are means over a site's atoms, projected on orthogonalised (Löwdin) atomic orbitals, in second variation, and positive where parallel to the atom's spin.", "As a magnet it has no easy axis, and so no magnetic hardness.", "The dipolar part is summed over the spin density of the run without spin–orbit coupling. It leaves out each atom's field on itself, taking an atom to be all the points that lie nearest to it.", "In its projected form, r²SCAN sees the spin density only along the direction that is being tested, so a tilt of the spins away from that direction has no exchange field. Symmetry lets the spins cant when they lie along some of these directions. The projected form leaves out the energy of that canting, which can exceed the whole anisotropy, and reverse its sign.", "The finest k-mesh has 9,720 points. The directions' energies are summed on it by tetrahedra, which have no smearing but converge more slowly with the k-mesh. The density, the spin and orbital moments and the elements' shares have a Gaussian smearing of 0.1 eV. The PAW data and the cutoff, of 627 eV, are the defaults of the DFT code."]}, "run_times": {"this_property": ["r²SCAN single point (9 atoms, 360 k-points, spin-polarised): 43 s on 4 vCPUs (Intel Xeon).", "NumPy and SciPy, dipolar sum over the spin density: 10 s on 4 vCPUs (Intel Xeon).", "r²SCAN single point with force-theorem magnetic anisotropy, continued from the converged state, 2 runs (9 atoms, 360 k-points, spin-polarised): 10 min (2,880-point k-mesh for the non-self-consistent bands) and 18 min (9,720-point k-mesh for the non-self-consistent bands) on 4 vCPUs (Intel Xeon).", "Together these used 2.0 vCPU-hours."]}}